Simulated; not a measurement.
{"formula": "CoTe", "space_group": "P6_3/mmc", "property": "magnetic ordering temperature, exchange couplings and magnons", "method": {"name": "r²SCAN linear response, with a classical Monte Carlo", "program": "The DFT code and UppASD 6.0.2"}, "notes": ["The spins are turned slightly, with all the electrons free to relax, and the energy is mapped on E = −Σ J e·e over pairs of unit vectors, so a positive J favours parallel spins.", "The model leaves out anisotropy, which can hold a collinear order against a small gain.", "The Curie–Weiss temperature is much rougher than an ordering temperature, and can have the wrong sign where couplings compete.", "A coupling's neighbours are the number of such pairs that an atom of its first site has, on average.", "The values leave out spin–orbit coupling.", "The remaining notes are on the crystal's structure and ground state.", "A non-collinear magnetic order, of which none was calculated, may be lower.", "r²SCAN can give a metal moments that are too large, or that the real one lacks, and can choose the wrong order.", "r²SCAN puts the magnetic metals Cr, Fe and Co too low in energy beside many of their compounds, so this crystal's energy above the hull may be too high."], "caution": "Some of these results are doubtful; see the notes after them.", "structure": {"cell": {"a": 4.019, "c": 5.336}, "sites": [["Co", "2a", 0, 0, 0], ["Te", "2c", "1/3", "2/3", 0.25]], "relaxed_in": "r²SCAN", "starting_structure": "a calculated one from the Materials Project"}, "values": {"neel_temperature_K": null, "mean_field_temperature_K": null, "curie_weiss_temperature_K": 146, "model_keeps_the_order": false, "magnon_bandwidth_meV": null, "mean_spins_with_what_they_induce_μB": {"Co": 1.43}, "chief_couplings": [{"pair": "Co–Co", "distance_Å": 2.67, "neighbours": 2, "spins": "opposed", "J_meV": -14.4}, {"pair": "Co–Co", "distance_Å": 4.02, "neighbours": 2, "spins": "parallel", "J_meV": -14.9}, {"pair": "Co–Co", "distance_Å": 4.02, "neighbours": 4, "spins": "opposed", "J_meV": -8.8}, {"pair": "Co–Co", "distance_Å": 4.82, "neighbours": 8, "spins": "parallel", "J_meV": 14.8}, {"pair": "Co–Co", "distance_Å": 4.82, "neighbours": 4, "spins": "opposed", "J_meV": 9.4}, {"pair": "Co–Co", "distance_Å": 5.34, "neighbours": 2, "spins": "parallel", "J_meV": 4.6}, {"pair": "Co–Co", "distance_Å": 6.68, "neighbours": 4, "spins": "parallel", "J_meV": 1.8}, {"pair": "Co–Co", "distance_Å": 6.68, "neighbours": 8, "spins": "opposed", "J_meV": -1.3}, {"pair": "Co–Co", "distance_Å": 7.45, "neighbours": 4, "spins": "opposed", "J_meV": -2.5}, {"pair": "Co–Co", "distance_Å": 7.45, "neighbours": 8, "spins": "parallel", "J_meV": -0.8}, {"pair": "Co–Co", "distance_Å": 8.77, "neighbours": 12, "spins": "67% opposed", "J_meV": {"from": -1.0, "to": 6.0}}]}, "ground_state": {"method": "r²SCAN", "program": "dft", "energy_above_hull_meV_per_atom": 86, "magnetic_order": "antiferromagnetic"}, "notes_on_the_results": {"notes": ["With all its spins parallel, the crystal lies 9.5 meV per spin above this order in r²SCAN, which is far less than in the model. So its spins don't follow the model, and none of these values can be relied on.", "In this calculation it is a metal.", "All of one atom's couplings add up to: Co +138 meV. In such a sum each counts as positive where it favours this order. The model fades them out between 12 and 24 Å, and each sum is of the faded ones, though the chief couplings are given whole. Pairs that the crystal's symmetry relates have different couplings in this order, which no Heisenberg model on a rigid lattice would give. One cause may be that the order strains the cell, so that the pairs' lengths differ from those listed by up to 0.07 Å. The couplings are therefore averaged, and then add up to: Co +86.4 meV. In the model, parallel spins lie 24 meV per spin above this order, with the structure held.", "Cooled in UppASD, the model ends in a spiral or canted state, 51 meV per spin below this order. That gain is 54.2% of the cooled state's energy. In that state the Co–Co pairs at 4.82 Å that are opposed in this order have a mean cosine of +0.50, and the Co–Co pairs at 4.82 Å that are parallel in this order have a mean cosine of +0.50. That is for the averaged couplings. With those that were calculated, a small turn lowers this order's energy markedly, so a canted state or another order may lie lower.", "In a classical Monte Carlo (UppASD) the cooled state orders at 592 K, against 730 K in mean field. Since that state isn't the collinear order that was calculated, neither of its temperatures is given as a value. Couplings from small turns may not hold so far from the calculated order, so they suggest only that turning some spins would lower it.", "The response is on a k-mesh of 576 points, with a smearing of 0.1 eV.", "A metal's distant couplings converge slowly. In our test on 142 metals of up to 16 atoms, by the force theorem, a k-mesh 1.5 times as fine, with the couplings faded out by 36 Å, changed the mean-field temperature by a median 1%. It changed those stiffnesses and magnon speeds that we would give as values by a median 3%, and one in ten by over 14%, and it reversed the order's stability against small turns in 9 of the metals.", "The remaining notes are on the crystal's structure and ground state.", "In its magnetic order, a distortion strains the crystal by up to 1.2% and shifts atoms by up to 0.04 Å, which is averaged out in the structure that is given."]}, "run_times": {"this_property": ["r²SCAN single point (8 atoms, 96 k-points, spin-polarised, light settings): 4 s on 4 vCPUs (AMD EPYC).", "r²SCAN single point with exchange couplings (8 atoms, 576 k-points, spin-polarised): 7.6 min on 8 vCPUs (Intel Xeon).", "UppASD, classical Heisenberg Monte Carlo temperature scan with the model's ground state (4 spins and 3,112 couplings per cell, supercells of some thousands of spins): 6.9 min on 4 vCPUs (Intel Xeon).", "Together these used 89 vCPU-minutes."]}}